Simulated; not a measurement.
{"formula": "FeB4O7", "space_group": "P2_1/m", "property": "electric field gradients and quadrupole couplings", "method": {"name": "r²SCAN+U (U = 2.5 eV on Fe)", "program": "dft", "known_error": "In our tests on 74 crystals, none a known magnet or with a U, 83 quadrupole couplings lay typically 10% from the measured ones, but small ones can be far off, and in four salts with nearly degenerate d orbitals Fe's Mössbauer splittings were mostly 1.6 to 3 times too large."}, "notes": ["The gradients are for atoms at rest. Vzz is the tensor's principal value of largest size. A coupling is the size of eQVzz/h, for the isotope's tabulated quadrupole moment Q (Stone, IAEA, INDC(NDS)-0833, 2021). A site's number counts its element's sites in the structure's order.", "The gradients are those of the magnetic state, whose order, uneven filling of the orbitals or slight distortion can give a site a gradient or an asymmetry that the structure's symmetry forbids. Where it makes a site's atoms differ, the largest is given. An NQR line leaves out the hyperfine field of that order, which would split it.", "The remaining notes are on the crystal's structure and ground state.", "In our tests on oxides, the gap in r²SCAN with a U missed measured ones by 0.5 eV on average, and was about as often too wide as too narrow.", "r²SCAN+U can choose the wrong magnetic order, or give one to a crystal that really has none.", "With a U, an order of the d orbitals can distort a crystal far more than it really does."], "caution": "Some of these results are doubtful; see the notes after them.", "values": {"sites": {"Fe": {"Vzz_1e21_V_per_m2": 23.0, "asymmetry": 0.05}, "B1": {"Vzz_1e21_V_per_m2": 0.69, "asymmetry": 0.28, "Vzz_axis": "towards a neighbouring O", "isotope": "11B", "quadrupole_coupling_size_MHz": 0.674, "highest_NQR_line_MHz": 0.341}, "B2": {"Vzz_1e21_V_per_m2": 0.67, "asymmetry": 0.16, "Vzz_axis": "towards a neighbouring O", "isotope": "11B", "quadrupole_coupling_size_MHz": 0.658, "highest_NQR_line_MHz": 0.33}, "B3": {"Vzz_1e21_V_per_m2": -0.9, "asymmetry": 0.33, "Vzz_axis": "at 34° to its shortest bond (to O)", "isotope": "11B", "quadrupole_coupling_size_MHz": 0.879, "highest_NQR_line_MHz": 0.447}, "O1": {"Vzz_1e21_V_per_m2": -12.9, "asymmetry": 0.15, "isotope": "17O", "quadrupole_coupling_size_MHz": 8.0, "highest_NQR_line_MHz": 2.39}, "O2": {"Vzz_1e21_V_per_m2": -13.1, "asymmetry": 0.14, "isotope": "17O", "quadrupole_coupling_size_MHz": 8.12, "highest_NQR_line_MHz": 2.43}, "O3": {"Vzz_1e21_V_per_m2": -9.08, "asymmetry": 0.87, "isotope": "17O", "quadrupole_coupling_size_MHz": 5.62, "highest_NQR_line_MHz": 1.52}, "O4": {"Vzz_1e21_V_per_m2": -10.1, "asymmetry": 0.89, "isotope": "17O", "quadrupole_coupling_size_MHz": 6.28, "highest_NQR_line_MHz": 1.69}, "O5": {"Vzz_1e21_V_per_m2": -9.82, "asymmetry": 0.94, "isotope": "17O", "quadrupole_coupling_size_MHz": 6.08, "highest_NQR_line_MHz": 1.62}}}, "structure": {"cell": {"a": 6.322, "b": 5.188, "c": 6.362, "beta": 117.66}, "sites": [["Fe", "2e", 0.2276, 0.25, 0.2258], ["B", "2e", 0.6847, 0.25, 0.9213], ["B", "2e", 0.9188, 0.25, 0.6817], ["B", "4f", 0.296, 0.5002, 0.7056], ["O", "2e", 0.1922, 0.25, 0.756], ["O", "2e", 0.7569, 0.25, 0.1924], ["O", "2e", 0.913, 0.25, 0.9104], ["O", "4f", 0.1913, 0.5228, 0.452], ["O", "4f", 0.4488, 0.5233, 0.1874]], "relaxed_in": "r²SCAN+U (U = 2.5 eV on Fe)", "starting_structure": "a calculated one from the Materials Project"}, "ground_state": {"method": "r²SCAN+U", "program": "dft", "energy_above_hull_meV_per_atom": 7, "magnetic_order": "antiferromagnetic"}, "notes_on_the_results": {"notes": ["By Löwdin's projections, B1's p orbital along the axis of Vzz holds 0.57 electrons, and the two across it 0.60 each on average; B2's p orbital along the axis of Vzz holds 0.57 electrons, and the two across it 0.60 each on average; B3's p orbital along the axis of Vzz holds 0.60 electrons, and the two across it 0.57 each on average. These counts move charge from anions to cations, so they compare only between sites with like neighbours, and to about 0.03 electron. In our tests an imbalance of under 0.2 electron followed the gradient poorly.", "Where the asymmetry is near 1, Vzz's sign and axis say little.", "The remaining notes are on the crystal's structure and ground state.", "The crystal's structure is within 0.1 Å of space group Cmcm.", "The crystal's relaxation began in space group Cmcm with 24 atoms in the primitive cell, and didn't keep that symmetry.", "The electrons with a U may settle in several states, and this is the lowest that a search found in this cell."]}, "run_times": {"this_property": ["r²SCAN+U single point with electric field gradients (48 atoms, 108 k-points, spin-polarised): 88 s on 16 vCPUs (AMD EPYC).", "r²SCAN+U single point (48 atoms, 108 k-points, spin-polarised): 2.0 min on 16 vCPUs (AMD EPYC).", "Together these used 56 vCPU-minutes."]}}